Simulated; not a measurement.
{"formula": "TlBaTaS4", "space_group": "P2_1/m", "property": "orbital make-up of the electronic states", "method": {"name": "r²SCAN+rVV10, with Löwdin's projections of the states", "program": "our DFT code", "known_error": "In our tests on 61 crystals, our DFT code and VASP agreed within 0.05 eV on a centre and 1 point on a share nine times in ten, but another choice of orbitals often changes a share by 10 to 60% of itself, and typically moves a centre by 0.1 eV, or by 0.3 for an early metal's d and 0.7 for a metal's p."}, "notes": ["Our DFT code projects the states on free atoms' orbitals, made orthogonal by Löwdin's method, and our own script averages over energy, so counts and shares are approximate.", "A shell's centre is the mean energy of the middle 80% of its filled states, over all its element's atoms, and its marks are the means around their 10% and 90% points. Its count includes its share of the bonds, so a formally empty shell has one too.", "Energies are from the valence-band top, and states are counted down to −17 eV. A shell may have gaps between its marks, so its centre is a mean and needn't be a level. Weight in a distant band can pull a mark far out, and the centre too.", "The shares of the highest filled and the lowest empty state are means over any states that are degenerate with them. Those within 0.3 eV can differ, since a flatter band nearby can outweigh that state.", "The rest of the states lies in shells that aren't named, such as most elements' outer s, or in no orbital, as between the atoms. Most metals' empty p shells aren't projected on, so their neighbours' counts and shares take in part of that weight.", "The empty d shell of Ba is projected on for the shares, and not for the counts.", "The d shell of Ba is wide enough to take in part of the neighbours' states, so its weight in the filled states can be too high.", "These states are calculated without spin–orbit coupling, which would split Ba 5p, Ta 5d and Tl 6p.", "The remaining notes are on the crystal's structure and ground state.", "The gap in r²SCAN+rVV10 is typically 20 to 30% too narrow, by our tests."], "caution": "The crystal's structure or ground state is in some doubt; see the notes after the results.", "values": {"filled_shells": {"Tl 6s": {"electrons_per_atom": 2.0, "centre_eV": -3.53, "lower_mark_eV": -4.6, "upper_mark_eV": -0.6}, "Tl 6p": {"electrons_per_atom": 0.8, "centre_eV": null, "lower_mark_eV": null, "upper_mark_eV": -1.0}, "Ba 5p": {"electrons_per_atom": 6.0, "centre_eV": -11.77, "lower_mark_eV": -12.5, "upper_mark_eV": -10.9}, "Ta 5d": {"electrons_per_atom": 3.7, "centre_eV": null, "lower_mark_eV": null, "upper_mark_eV": -1.4}, "S 3p": {"electrons_per_atom": 4.7, "centre_eV": -1.53, "lower_mark_eV": -3.0, "upper_mark_eV": -0.4}}, "shares_within_0.3_eV_of_the_valence_band_top_percent": {"S 3p": 90, "Tl 6s": 3, "Ba 5d": 2, "Ta 5d": 1, "Tl 6p": 1, "the rest": 3}, "shares_within_0.3_eV_of_the_conduction_band_bottom_percent": {"Ta 5d": 46, "S 3p": 18, "Tl 6p": 13, "Ba 5d": 13, "the rest": 10}, "shares_of_the_highest_filled_state_percent": {"S 3p": 97, "Ba 5d": 1, "Ta 5d": 1, "the rest": 2}, "shares_of_the_lowest_empty_state_percent": {"Ta 5d": 56, "S 3p": 16, "Ba 5d": 11, "Tl 6p": 8, "the rest": 9}}, "structure": {"cell": {"a": 7.298, "b": 6.874, "c": 8.651, "beta": 107.57}, "sites": [["Tl", "2e", 0.2234, 0.25, 0.4331], ["Ba", "2e", 0.2623, 0.25, 0.9409], ["Ta", "2e", 0.7055, 0.25, 0.7941], ["S", "2e", 0.882, 0.25, 0.0605], ["S", "2e", 0.8979, 0.25, 0.632], ["S", "4f", 0.4962, 0.0088, 0.2542]], "relaxed_in": "r²SCAN+rVV10", "starting_structure": "a calculated one from the Alexandria database"}, "ground_state": {"method": "r²SCAN+rVV10", "program": "our DFT code", "energy_above_hull_meV_per_atom": 27, "magnetic_order": "none"}, "notes_on_the_results": {"notes": ["Part of Tl 6p lies far down, among the s bands, which pull its lower mark down to −11.8 eV, and can pull its centre too, which comes out at −3.80 eV, so neither is given as a value.", "Part of Ta 5d lies far down, among the s bands, which pull its lower mark down to −8.8 eV, and can pull its centre too, which comes out at −2.57 eV, so neither is given as a value.", "The highest energy at which Ba 5p holds most of the states is −11.66 eV, with no empty range between that and the next filled states.", "The remaining notes are on the crystal's structure and ground state.", "Another structure of this formula, one built by analogy with a form of RbBaTaS₄, in space group Pnma, lies 26 meV per atom below the crystal."]}, "run_times": {"this_property": ["Our DFT code, r²SCAN+rVV10 single point with density of states, 2 runs (14 atoms, 48 k-points, 448-point k-mesh for the density of states): 53 to 61 s each on 16 vCPUs (Intel Xeon).", "Of these, the runs added for the analysis of the shells (methods run: r²SCAN+rVV10) used 14 vCPU-minutes.", "Of these, the runs added for the analysis of the band edges (methods run: r²SCAN+rVV10) used 16 vCPU-minutes.", "A calculation may also rest on runs that weren't added for it."]}}